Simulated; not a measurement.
{"formula": "Li4Al3Ge3O12Cl", "space_group": "P-43n", "property": "band gap", "method": {"name": "HSE06, without phonons or spin–orbit coupling, but for the values that name the coupling", "program": "dft"}, "values": {"band_gap_eV": 5.93, "gap_type": "direct", "valence_top_at": "Γ", "conduction_bottom_at": "Γ", "least_direct_gap_eV": 5.93, "band_gap_with_spin_orbit_eV": 5.89}, "structure": {"cell": {"a": 8.591}, "sites": [["Li", "8e", 0.1717, 0.1717, 0.1717], ["Al", "6c", 0.25, 0.5, 0], ["Ge", "6d", 0.25, 0, 0.5], ["O", "24i", 0.1002, 0.3634, 0.6371], ["Cl", "2a", 0, 0, 0]], "relaxed_in": "r²SCAN", "starting_structure": "a calculated one from the Materials Project"}, "ground_state": {"method": "r²SCAN", "program": "dft", "energy_above_hull_meV_per_atom": 12, "band_gap_eV": 5.0, "magnetic_order": "none"}, "notes_on_the_results": {"notes": ["The valence bands are as high at M, to within 0.01 eV.", "The gap with spin–orbit coupling is HSE06's, less the 0.04 eV that the coupling takes from the gap in r²SCAN on this structure."], "on_the_method": {"known_error": "In our tests on crystals other than halides to which it gave 4 to 6 eV, HSE06 missed 14 measured band gaps by 0.4 eV on average, nearly always too narrow, and 28 edges of absorption by as much, either way."}}, "run_times": {"this_property": ["HSE06 single point with band energies (46 atoms, 3×3×3 k-mesh, bands at 3 k-points): 45 s on 32 vCPUs (AMD EPYC).", "r²SCAN+SOC single point with band energies (46 atoms, 3×3×3 k-mesh, with a search for the band edges over many further k-points): 1.9 min on 16 vCPUs (AMD EPYC).", "Together these used 54 vCPU-minutes.", "Of these, the runs added for a study of the band edges with spin–orbit coupling (methods run: r²SCAN+SOC) used 30 vCPU-minutes.", "A calculation may also rest on runs that weren't added for it."]}}